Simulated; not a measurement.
{"material": "amorphous Si₅₈Al₃₂P₁₀ oxide", "nominal_atomic_percent": {"Al": 11.07, "O": 65.4, "P": 3.46, "Si": 20.07}, "how_its_cells_were_made": "The learned potential PET-MAD-S 1.6 cooled 6 melts of about 99 atoms (starting temperature 4000 to 4500 K) at 89 to 99 K/ps, with its pressure corrected to DFT's, to 45% of their starting temperature, and then to 300 K in a few ps. VASP, in r²SCAN+rVV10 without spin, then relaxed each glass's atoms and volume at 0 K. Springs kept the hot anions from pairing. So fast a quench leaves more disorder than a real glass has, and the composition may really crystallise or unmix.", "cells": 6, "density": {"method": "The volume that VASP's r²SCAN+rVV10 gave after the learned potential's quench.", "known_error": "It was 4% from the measured density (root mean square) in 45 oxide glasses and dense films.", "g_per_cm3": 2.44}, "thermal_conductivity": {"method": "Calculated by the harmonic theory of Allen and Feldman, in r²SCAN+rVV10 without spin, by our plane-wave PAW DFT code. That relaxed each cell's atoms again at its volume, to 0.003 eV/Å, and found its force constants by perturbation theory, at 500 eV and Γ. They were interpolated to 4×4×4 wavevectors, with the long-ranged forces of the Born charges. A mode's diffusivity sums its couplings to the others by the heat flux, and we gave that sum's delta function a Gaussian's standard deviation of 1.4 to 1.6 meV, which is four spacings of the lower half of the modes. The modes have Bose–Einstein statistics, and the structure is frozen at every temperature. Anharmonicity, the long free paths of sound waves, any electrons' heat and a film's interfaces are left out.", "known_error": "It usually reads low, and it failed its check on films. For about 55 bulk oxide glasses at room temperature, it gave a median 0.8 of the measured value, and 0.65 to 1.1 for eight in ten. About a quarter of those were measured as diffusivities, which we multiplied by our own heat capacities. For 19 oxide and nitride films the median was 0.8 too, but that range was 0.5 to 1.6, and it predicted the changes between one laboratory's films no better than assuming none. In–Zn and In–Ga–Zn oxides read 0.45 to 0.75, and no oxide of Hf or Zr could be checked. Other temperatures are nearly unchecked, and the cold values can be much lower still, as Si₃N₄'s was at 100 K.", "numerical_tests": "In tests on three to fourteen oxide cells each, other k-points, a higher cutoff or HSE06 moved the value at 300 K by under 2%. Twice the atoms moved Al₂O₃'s by 2%, and SiO₂'s by −1 ± 8%. VASP's force constants, with our own sum, agreed within 3% in two cells.", "at_300_k_w_per_m_k": 0.939, "its_standard_error_over_the_cells": 0.02, "by_cell_at_300_k_w_per_m_k": {"1": 0.918, "2": 0.979, "3": 0.909, "4": 0.981, "5": 0.883, "6": 0.966}, "thermal_diffusivity_at_300_k_mm2_per_s": 0.516, "by_temperature_w_per_m_k": {"100 K": 0.452, "150 K": 0.639, "200 K": 0.771, "250 K": 0.867, "300 K": 0.939, "400 K": 1.04, "500 K": 1.1, "600 K": 1.14}}, "minimum_thermal_conductivity": {"method": "Cahill and Pohl's formula, for comparison, with the speeds of sound from Voigt's averages of VASP's r²SCAN+rVV10 elastic constants. For those a learned potential proposed how the ions follow a strain.", "known_error": "For about 75 oxides and nitrides, the value at 300 K was a median 1.0 times the measured one, and 0.7 to 1.6 for eight in ten. Such cells' Young's moduli average about a fifth under the measured ones, so the speeds are probably a tenth low.", "longitudinal_and_transverse_speeds_km_per_s": [6.17, 3.65], "at_300_k_w_per_m_k": 1.1, "at_high_temperature_w_per_m_k": 1.3}, "thermodynamics": {"method": "Our harmonic sums over the same r²SCAN+rVV10 modes of our DFT code, at constant volume.", "known_error": "They weren't checked against measurements. They leave out anharmonicity, expansion, the glass transition and the configurational entropy.", "heat_capacity_j_per_g_k": {"100 K": 0.261, "150 K": 0.416, "200 K": 0.547, "250 K": 0.657, "300 K": 0.748, "400 K": 0.886, "500 K": 0.978, "600 K": 1.04}, "vibrational_entropy_at_300_k_j_per_k_and_mole_of_atoms": 14.1, "zero_point_energy_mev_per_atom": 101.0}, "vibrations": {"method": "Our sums over the same harmonic r²SCAN+rVV10 modes and Allen–Feldman diffusivities of our DFT code, with the cells pooled. A participation ratio is 1 where all atoms share a mode's energy equally.", "known_error": "They weren't checked against measurements. In four cells of various glasses, VASP's wavenumbers agreed within about 5 cm⁻¹ (root mean square). So small a cell describes the lowest band poorly, and overstates a localised mode's participation ratio.", "columns": ["per cent of the modes", "their mean diffusivity in mm²/s", "per cent of the conductivity at 300 K", "their mean participation ratio at Γ", "per cent of the infrared intensity at Γ, by the Born charges of every cell"], "by_wavenumber_per_cm": {"0 to 100": [5.4, 0.919, 15.8, 0.45, 0.1], "100 to 200": [11.9, 0.75, 27.4, 0.51, 0.6], "200 to 300": [12.5, 0.605, 21.7, 0.48, 2.0], "300 to 400": [13.0, 0.451, 15.0, 0.46, 5.0], "400 to 500": [11.4, 0.319, 8.1, 0.45, 10.7], "500 to 600": [7.1, 0.301, 4.0, 0.37, 4.7], "600 to 700": [6.2, 0.333, 3.1, 0.35, 5.2], "700 to 800": [8.1, 0.253, 2.5, 0.31, 7.9], "800 to 900": [4.5, 0.15, 0.7, 0.18, 7.0], "900 to 1000": [2.7, 0.062, 0.1, 0.08, 8.6], "1000 to 1100": [7.8, 0.172, 0.7, 0.18, 28.6], "1100 to 1200": [6.9, 0.279, 0.8, 0.2, 15.4], "1200 to 1300": [2.2, 0.245, 0.2, 0.1, 3.7], "1300 to 1400": [0.2, 0.063, 0.0, 0.03, 0.6]}}, "dielectric_response": {"method": "Perturbation theory in r²SCAN+rVV10 by our DFT code, on a shifted 2×2×2 mesh, with the ions' part from the harmonic modes at Γ. One soft mode can dominate that part in a cell, so these are medians over every cell.", "known_error": "These weren't themselves checked against measurements. In 356 oxide cells both constants were a median 2% above those of a method in VASP, whose static constant erred by about 25% against measured oxides. That one was 1.6 to 1.8 times too high for five of nine films with much La or Zr, and only 0.4 to 0.6 of the four highest measured constants, those of Nb₂O₅, SrTa₂O₆, LaLuO₃ and a bismuth borate.", "electronic_dielectric_constant": 2.31, "static_dielectric_constant": 4.72, "mean_born_charges_e": {"Al": 2.72, "O": -1.63, "P": 3.54, "Si": 3.18}}, "run_times": ["r²SCAN+rVV10 relaxation, perturbation theory with a field and Allen–Feldman sums in our DFT code, 6 runs (96 to 104 atoms): 348 to 543 s each on 16 vCPUs (AMD EPYC)."]}